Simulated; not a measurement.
{"series": "Capture at the (+1/0) level of Ti_Si in β-Si₃N₄, alone and with a neighbouring defect", "what_changes": "the neighbour", "about": "These values are gathered from the members' own records, and the series may have further members that aren't given here. A pair of members is compared in the methods that have both. The methods disagree on it if two put it in opposite orders, each by more than any stated margin, and it's otherwise too close to tell if one is within that margin. Signs are counted likewise. A percentage is null where the mean size is within the margin. Agreement between methods doesn't show that they're right.", "quantities": [{"quantity": "the level above the valence band, in eV", "methods_and_checks": ["DFT, in supercells of 120 to 224 sites, with the screened hybrid HSE06, r²SCAN with 1/ε∞ of exact exchange (DD-r²SCAN), the middle-range hybrid HISS and plain r²SCAN. Each has its own band edges and its own curves, along the line between the two charges' minima. A small v is a vacancy. HSE06's levels passed their lab check, missing 55 measured ones, mostly in Si, Ge and GaN, by 0.13 eV on average (10% of the gap), while HISS's and r²SCAN's failed it. HSE06's differences within a host missed by 0.14 eV, nearly their own mean size, its only three in oxides were about 0.4 eV too shallow, and no gate oxide or silicon nitride was checked."], "members": [{"member": "Ti_Si–v_N", "note": "It lies on site 1 of N's 2 kinds (3 Si at a mean 1.73 Å in the crystal).", "DD-r²SCAN": 2.3, "HISS": 2.16}, {"member": "Ti_Si–H_i", "note": "Its own record has further notes.", "DD-r²SCAN": 3.16, "HISS": 2.9, "r²SCAN": 2.43}, {"member": "C_N–Ti_Si", "note": "It lies on site 1 of N's 2 kinds (3 Si at a mean 1.73 Å in the crystal). Its own record has further notes.", "HISS": 1.54, "r²SCAN": 0.45}, {"member": "Mg_Si–Ti_Si", "note": "It's outside the gap in r²SCAN.", "DD-r²SCAN": 0.73, "HISS": 0.61, "r²SCAN": -0.11}, {"member": "P_Si–Ti_Si", "DD-r²SCAN": 3.24, "HISS": 3.0, "r²SCAN": 2.44}]}, {"quantity": "the mean of the two charges' relaxation energies, in eV", "methods_and_checks": ["DFT, in supercells of 120 to 224 sites, with the screened hybrid HSE06, r²SCAN with 1/ε∞ of exact exchange (DD-r²SCAN), the middle-range hybrid HISS and plain r²SCAN. Each has its own band edges and its own curves, along the line between the two charges' minima. A small v is a vacancy. These missed their lab check: 20 in HSE06, mostly in GaN, were too large by 0.17 eV on average (53% of their mean), as an offset and not a factor, though changes within a host were good to 28%."], "members": [{"member": "Ti_Si–v_N", "note": "It lies on site 1 of N's 2 kinds (3 Si at a mean 1.73 Å in the crystal).", "DD-r²SCAN": 0.82, "HISS": 0.83, "r²SCAN": 0.75}, {"member": "Ti_Si–H_i", "note": "Its own record has further notes.", "DD-r²SCAN": 0.85, "HISS": 0.89, "r²SCAN": 0.74}, {"member": "C_N–Ti_Si", "note": "It lies on site 1 of N's 2 kinds (3 Si at a mean 1.73 Å in the crystal). Its own record has further notes.", "DD-r²SCAN": 1.92, "HISS": 1.92, "r²SCAN": 1.71}, {"member": "Mg_Si–Ti_Si", "note": "HSE06's, DD-r²SCAN's and HISS's rest on an extended curve.", "DD-r²SCAN": 0.88, "HISS": 0.97, "r²SCAN": 0.26}, {"member": "P_Si–Ti_Si", "DD-r²SCAN": 0.79, "HISS": 0.83, "r²SCAN": 0.69}]}, {"quantity": "the classical barrier to capturing an electron, in eV, where the level is in the gap and the curves give one under 2.5", "methods_and_checks": ["DFT, in supercells of 120 to 224 sites, with the screened hybrid HSE06, r²SCAN with 1/ε∞ of exact exchange (DD-r²SCAN), the middle-range hybrid HISS and plain r²SCAN. Each has its own band edges and its own curves, along the line between the two charges' minima. A small v is a vacancy. These missed their lab check: half of 16 in HSE06 were 0.12 to 2.3 eV where the measured activation energy is under 0.09, so a high one doesn't show that the real capture is slow."], "members": [{"member": "Ti_Si–v_N", "note": "It lies on site 1 of N's 2 kinds (3 Si at a mean 1.73 Å in the crystal). HSE06's is over 2.5."}, {"member": "Ti_Si–H_i", "note": "Its own record has further notes. HSE06's and r²SCAN's rest on an extended curve."}, {"member": "C_N–Ti_Si", "note": "It lies on site 1 of N's 2 kinds (3 Si at a mean 1.73 Å in the crystal). Its own record has further notes. HSE06's is not found, as the level stops moving. In HSE06 the carrier moves to other atoms on the way to the conduction band, and the curves follow it."}, {"member": "Mg_Si–Ti_Si", "note": "HSE06's is over 2.5."}, {"member": "P_Si–Ti_Si"}]}, {"quantity": "the classical barrier to capturing a hole, in eV, where the level is in the gap and the curves give one under 2.5", "methods_and_checks": ["DFT, in supercells of 120 to 224 sites, with the screened hybrid HSE06, r²SCAN with 1/ε∞ of exact exchange (DD-r²SCAN), the middle-range hybrid HISS and plain r²SCAN. Each has its own band edges and its own curves, along the line between the two charges' minima. A small v is a vacancy. These missed their lab check: half of 16 in HSE06 were 0.12 to 2.3 eV where the measured activation energy is under 0.09, so a high one doesn't show that the real capture is slow."], "members": [{"member": "Ti_Si–v_N", "note": "It lies on site 1 of N's 2 kinds (3 Si at a mean 1.73 Å in the crystal)."}, {"member": "Ti_Si–H_i", "note": "Its own record has further notes."}, {"member": "C_N–Ti_Si", "note": "It lies on site 1 of N's 2 kinds (3 Si at a mean 1.73 Å in the crystal). Its own record has further notes.", "DD-r²SCAN": 0.03, "HISS": 0.01}, {"member": "Mg_Si–Ti_Si", "note": "HSE06's, DD-r²SCAN's and HISS's rest on an extended curve.", "DD-r²SCAN": 0.0, "HISS": 0.03}, {"member": "P_Si–Ti_Si"}]}]}